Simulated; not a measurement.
{"material": "A free film of polar orthorhombic (Pca2₁) HfO2 with (100) faces, 6 layers of cations thick, at its crystal's own lattice, with 1 × (H2O taken up) on each face of the cell", "series": ["A free film of polar orthorhombic (Pca2₁) HfO2 with (100) faces, 6 layers of cations thick, at its crystal's own lattice, with both faces ended alike. What changes is the ending.", "A free film of HfO2 with faces that come from the fluorite cube's {100}, 6 layers of cations thick, at its crystal's own lattice, with 1 × (H2O taken up) on each face of the cell. What changes is the phase and its face.", "A free film of a compound in the phase polar orthorhombic (Pca2₁) with (100) faces, 6 layers of cations thick, at its crystal's own lattice, with 1 × (H2O taken up) on each face of the cell. What changes is the compound.", "A free film of polar orthorhombic (Pca2₁) HfO2 with (100) faces, 6 layers of cations thick, at its crystal's own lattice, with n × (H2O taken up) on each face of the cell. What changes is the number n."], "method": "Plane-wave PAW DFT in VASP 6.6.1, with static nuclei and a 600 eV cutoff, on a neutral periodic film of Hf12O26H4 with 14 Å of vacuum and a dipole correction. It was cut from the crystal's r²SCAN+rVV10 structure (indexed on a cell of 5.225, 5.015 and 5.038 Å at 90.0°, 90.0° and 90.0°), with a face of 5.015 × 5.038 Å at 90.0°. Energies are on a 2×2 k-mesh that is shifted off Γ. Levels are on a 2×2 one with Γ, which can miss a band's edge, and so are HSE06's energies, as differences from r²SCAN+rVV10's. One-shot HSE06 is HSE06's energy and levels on r²SCAN+rVV10's orbitals, without self-consistency. There is no vibrational energy, substrate or electrode. The learned potential PET-MAD, with an electrostatic term of ours, relaxed 453 arrangements of a face on 1 cut of the crystal, with the inside held, and then 27 whole films. With its steps, r²SCAN+rVV10 relaxed 3 structures, and this is the lowest that keeps the phase. The others ended +0.07 and +0.13 eV from it. No larger cell was searched, and no other phase unless the film fell into it. Every atom was free, with no symmetry. The other functionals' values are single points on that structure and on its crystal's. By our own marks, a film keeps its phase if at most a twentieth of its middle layers' bonds break, as few are new, and as vectors they lie within 0.35 Å of the crystal's on average. A bond that moves by over 1.2 Å counts as broken.", "known_errors": ["r²SCAN+rVV10's adsorption energies of water, with no vibrations, against 10 heats measured on oxides' powders: 39% off on average (our mark is 25%), and 10 are too large in size; the changes between them are 59% off (mark 50%), and 26 of 33 go the right way. This missed our marks.", "r²SCAN+rVV10's adsorption energies of water and ammonia, with no vibrations, against 6 from thermal desorption off single faces of TiO2 and MgO: 24% off on average (our mark is 25%), and 5 are too large in size; the changes between them are 40% off (mark 50%), and 6 of 6 go the right way. This met our marks.", "r²SCAN+rVV10's surface energies with water, against 7 measured on powders: 62% off on average (our mark is 25%), and 0 are too large in size; the changes between them are 92% off (mark 50%), and 13 of 17 go the right way. This missed our marks.", "The crystals' ionisation energies in HSE06, one-shot or self-consistent, against 9 from photoemission on oxides and GaN: 7% off on average (our mark is 10%), and 3 are too large in size; the changes between them are 71% off (mark 50%), and 24 of 27 go the right way. This missed our marks.", "A search with twice the effort, from another seed, found a lower form, by over 0.02 J/m², in 3 of 34 films with an ending or moved ions that keep their phase. The largest gain was 0.09 J/m², or 8% of their mean surface energy.", "The records give the forms so found, but a film with no such start may have missed as much.", "With hydrogen on the faces, the levels depend on which of several nearly tied arrangements is lowest. In 33 of our first 94 watered films with several forms, those within 0.1 eV of each other differed by over 0.5 eV in the vacuum's step, and by up to 1.9 eV, or 30% of an ionisation energy.", "In PBEsol, Quantum ESPRESSO's energies for each area differ from VASP's by 1.1% on average, in 82 of our bare films.", "On average over the 348 of our bare HfO2 films that had both, one-shot HSE06 differs from self-consistent HSE06 by 0.3% in the energy for each area, +0.05 eV (+0.6%) in the ionisation energy and +0.13 eV (+2.5%) in the gap.", "Another code, our DFT code, with its own PAW files, puts the polar, antipolar and tetragonal crystals' r²SCAN+rVV10 energies over the monoclinic's within 2.1 meV per cation of VASP's, and within 3.5%."], "doubts": ["Some of these results are doubtful; see the notes after them."], "thickness_at_the_crystal's_density_nm": 1.57, "r²SCAN+rVV10_phase": "Of the 42 bonds that its middle has as cut, it has broken 0, and it has made 0 new. As vectors they lie 0.04 Å from the crystal's. The coordination there is 6.8. So it keeps its phase.", "energies": {"about": "The film's energy over that of its crystal and the gases, for the area of its two faces, so it's their mean. The cell takes up 2 H2O, as free molecules at 0 K.", "surface_energy_J_per_m2": {"r²SCAN+rVV10": 0.597, "r²SCAN": 0.44, "PBEsol": 0.376, "LDA": 0.312, "one-shot HSE06": 0.423, "HSE06": 0.418, "spread_as_percent_of_the_main_value": 48}, "the_compound's_usual_phase": "monoclinic (P2₁/c)", "the_film's_energy_over_that_phase's_crystal_and_the_gases_meV_per_cation": {"r²SCAN+rVV10": 201.7, "r²SCAN": 177.3, "PBEsol": 158.7, "LDA": 130.5, "one-shot HSE06": 183.0, "HSE06": 182.2}, "its_own_crystal's_part_of_that_meV_per_cation": {"r²SCAN+rVV10": 44.8, "r²SCAN": 61.7, "PBEsol": 60.0, "LDA": 48.6, "one-shot HSE06": 71.9, "HSE06": 72.4}, "coverage": "3.96 × (H2O taken up) per nm²", "energy_of_the_change_from_the_bare_film_eV": {"for": "each (H2O taken up)", "r²SCAN+rVV10": -2.191, "r²SCAN": -1.99, "PBEsol": -1.983, "LDA": -2.524, "one-shot HSE06": -1.748, "HSE06": -1.746, "methods_agree_on_the_sign": "yes"}}, "r²SCAN+rVV10_stress": {"about": "The film's stress beyond its crystal's, as the mean of its two faces. It's positive where a face would shrink, and x is along the cell's first axis.", "surface_stress_N_per_m": {"xx": -0.75, "yy": -0.86, "xy": -1.94}}, "r²SCAN+rVV10_polarisation": {"cations'_mean_shift_against_the_anions_along_x_y_and_the_normal_A": {"in_the_crystal": [0.0, -0.287, 0.0], "in_the_film's_middle": [0.002, -0.278, 0.0]}, "about_that_shift": "The film's is the crystal's, plus the mean change in each middle cation's offset from the centre of the 8 anions that are its nearest in the unstrained crystal.", "that_shift_in_the_middle_along_the_crystal's_as_percent_of_it": 97}, "levels_eV": {"the_top's_vacuum_over_the_bottom's": {"r²SCAN+rVV10": 0.0, "r²SCAN": 0.0, "PBEsol": 0.0, "LDA": 0.0, "HSE06": 0.0}, "about_the_edges": "Against the vacuum beside each face. The film's own edges are its last filled and first empty levels, wherever in the film they lie. The crystal's edges are those of the bulk, placed by the mean potential at the middle layers' cations, so they leave out surface states and confinement.", "the_film's_own_edges": {"r²SCAN+rVV10": {"top": {"ionisation_energy": 7.1, "electron_affinity": 2.2}, "bottom": {"ionisation_energy": 7.09, "electron_affinity": 2.2}, "gap": 4.89}, "one-shot HSE06": {"top": {"ionisation_energy": 7.88, "electron_affinity": 1.71}, "bottom": {"ionisation_energy": 7.87, "electron_affinity": 1.71}, "gap": 6.17}, "HSE06": {"top": {"ionisation_energy": 7.84, "electron_affinity": 1.8}, "bottom": {"ionisation_energy": 7.84, "electron_affinity": 1.8}, "gap": 6.05}}, "the_crystal's_edges": {"r²SCAN+rVV10": {"top": {"ionisation_energy": 7.23, "electron_affinity": 2.24}, "bottom": {"ionisation_energy": 7.23, "electron_affinity": 2.24}, "gap": 4.99}, "one-shot HSE06": {"top": {"ionisation_energy": 7.98, "electron_affinity": 1.74}, "bottom": {"ionisation_energy": 7.98, "electron_affinity": 1.74}, "gap": 6.24}, "HSE06": {"top": {"ionisation_energy": 7.98, "electron_affinity": 1.83}, "bottom": {"ionisation_energy": 7.98, "electron_affinity": 1.83}, "gap": 6.15}}, "change_in_the_crystal's_ionisation_energy_from_the_bare_film_as_the_faces'_mean": {"r²SCAN+rVV10": -0.81, "one-shot HSE06": -0.82, "HSE06": -0.81, "methods_agree_on_the_sign": "yes"}}, "r²SCAN+rVV10_structure": {"about": "Coordinations are Hoppe's effective ones, with their weighted bond lengths. An anion's charge is Bader's, with its hydrogens'. A face's anions are those down to 1.2 Å under its outer layer of cations.", "space_group_within_0.05_A": "Pc", "its_cut_leaves_two_like_faces": true, "the_crystal": {"coordination": 6.8, "bond_A": 2.131, "bader_charge_e": 2.66, "anions": ["4 O on 3 cations at 2.10 Å, -1.32 e", "4 O on 4 cations at 2.17 Å, -1.34 e"]}, "layers_of_cations_from_the_top": {"coordination": [6.2, 6.6, 6.8, 6.8, 6.6, 6.2], "bond_A": [2.103, 2.125, 2.129, 2.129, 2.125, 2.103], "bader_charge_e": [2.64, 2.66, 2.66, 2.66, 2.66, 2.64]}, "spacings_between_them_A": [2.614, 2.623, 2.62, 2.623, 2.614], "their_changes_from_the_crystal's_percent": [0.1, 0.4, 0.3, 0.4, 0.1], "each_face's_anions_and_any_foreign_ones_inside": {"top": ["1 O on 2 cations at 1.99 Å, -1.25 e", "1 O on 3 cations at 2.13 Å, -1.35 e", "2 OH on 2 cations at 2.14 Å, -0.67 e"], "bottom": ["1 O on 2 cations at 1.99 Å, -1.25 e", "1 O on 3 cations at 2.13 Å, -1.35 e", "2 OH on 2 cations at 2.14 Å, -0.67 e"]}, "cell_A": [[5.015, 0.0, 0.0], [0.0, 5.038, 0.0], [0.0, 0.0, 30.7]], "fractional_positions": {"H": "0.6805 0.3559 0.7714; 0.1907 0.7150 0.7516; 0.1911 0.2149 0.2484; 0.6809 0.8559 0.2286", "O": "0.5610 0.4592 0.7539; 0.4375 0.9552 0.7474; 0.0533 0.5880 0.7415; 0.9187 0.1061 0.6968; 0.4538 0.5089 0.6724; 0.4654 0.0074 0.6647; 0.9318 0.6077 0.6528; 0.0686 0.1096 0.6064; 0.5407 0.4958 0.5884; 0.5365 0.9966 0.5813; 0.0686 0.6069 0.5658; 0.9298 0.1070 0.5201; 0.4597 0.4966 0.5034; 0.4596 0.9966 0.4966; 0.9299 0.6069 0.4799; 0.0687 0.1069 0.4343; 0.5366 0.4965 0.4187; 0.5408 0.9958 0.4116; 0.0688 0.6095 0.3937; 0.9321 0.1074 0.3472; 0.4657 0.5073 0.3353; 0.4541 0.0088 0.3276; 0.9191 0.6059 0.3032; 0.0536 0.0880 0.2585; 0.4378 0.4551 0.2527; 0.5615 0.9589 0.2461", "Hf": "0.2757 0.2514 0.7157; 0.7082 0.7544 0.7108; 0.7373 0.2563 0.6340; 0.2651 0.7479 0.6222; 0.2677 0.2465 0.5483; 0.7315 0.7470 0.5371; 0.7316 0.2470 0.4629; 0.2677 0.7464 0.4518; 0.2653 0.2478 0.3778; 0.7375 0.7562 0.3660; 0.7086 0.2543 0.2892; 0.2760 0.7513 0.2843"}}, "notes_on_the_results": {"doubts": ["The bare film that its change counts from is only metastable, 0.06 J/m² over one that has left the phase, in r²SCAN+rVV10."]}, "run_times": ["a crystal's r²SCAN+rVV10 relaxation in VASP, with steps from PET-MAD (12 atoms): 430 s on 8 vCPUs (AMD EPYC).", "a search of the faces with the learned potential PET-MAD, 5 runs (36 to 42 atoms): 100 to 289 s each on 16 vCPUs (AMD EPYC, Intel Xeon).", "a film's r²SCAN+rVV10 relaxation in VASP, with steps from PET-MAD, 5 runs (36 to 42 atoms): 567 to 1,191 s each on 16 vCPUs (AMD EPYC).", "relaxations with the learned potential PET-MAD, 3 runs (36 to 42 atoms): 29 to 57 s each on 8 vCPUs (AMD EPYC, Intel Xeon).", "a film's single points in VASP, in r²SCAN+rVV10, r²SCAN, PBEsol and the LDA, with Bader's charges by critic2, 2 runs (36 to 42 atoms): 396 to 788 s each on 16 vCPUs (AMD EPYC).", "a film's one-shot HSE06 single point in VASP, after one in r²SCAN+rVV10, 2 runs (36 to 42 atoms): 398 to 431 s each on 16 vCPUs (AMD EPYC).", "a film's HSE06 single point in VASP, after one in r²SCAN+rVV10, 2 runs (36 to 42 atoms): 1,683 to 1,882 s each on 32 vCPUs (AMD EPYC, Intel Xeon).", "a crystal's single points in VASP, in r²SCAN+rVV10, r²SCAN, PBEsol and the LDA, with Bader's charges by critic2, 2 runs (12 atoms): 174 to 257 s each on 8 vCPUs (AMD EPYC).", "a crystal's one-shot HSE06 single point in VASP, after one in r²SCAN+rVV10, 3 runs (12 atoms): 95 to 135 s each on 8 vCPUs (AMD EPYC).", "a crystal's HSE06 single point in VASP, after one in r²SCAN+rVV10 (12 atoms): 544 s on 16 vCPUs (AMD EPYC).", "a crystal's HSE06 single point in VASP, after one in r²SCAN+rVV10, 2 runs (12 atoms): 583 to 599 s each on 32 vCPUs (AMD EPYC).", "a crystal's r²SCAN+rVV10 relaxation in VASP, with steps from PET-MAD (12 atoms): 473 s on 16 vCPUs (AMD EPYC).", "a crystal's single points in VASP, in r²SCAN+rVV10, r²SCAN, PBEsol and the LDA, with Bader's charges by critic2 (12 atoms): 176 s on 16 vCPUs (AMD EPYC).", "a molecule's r²SCAN+rVV10 relaxation in VASP, and its single points in the other functionals (3 atoms): 457 s on 16 vCPUs (AMD EPYC)."]}